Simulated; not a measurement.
{"formula": "C14H20N2O2", "space_group": "P2_1", "property": "Bader charges", "method": {"name": "r²SCAN+rVV10, with Bader's analysis of the density", "program": "our DFT code", "known_error": "In our tests on over 100 crystals, our DFT code's and VASP's mean charges of an element differed by 0.01 e in the median, and by about 0.3 e at most, in perchlorates, where our DFT code's match a calculation with all the electrons."}, "notes": ["Sites are numbered by element in the order of the structure's list, and are given only where an element's atoms differ by 0.05 e or more.", "A Bader charge is not an oxidation state: in a salt it's usually smaller, and in an alloy it also counts how the atoms share the space.", "Our own script averages the atoms' charges, and gives any maximum of the density on a bond between two like atoms of a non-metal or metalloid to those atoms.", "The remaining notes are on the crystal's structure and ground state.", "In a crystal of molecules, the gap in r²SCAN+rVV10 was typically 35 to 45% narrower than by G₀W₀ in our tests."], "structure": {"cell": {"a": 5.859, "b": 6.744, "c": 15.233, "beta": 92.52}, "sites": [["C", "2a", 0.0154, 0, 0.3843], ["C", "2a", 0.0653, 0.4724, 0.5323], ["C", "2a", 0.1173, 0.5985, 0.6802], ["C", "2a", 0.1658, 0.4853, 0.0103], ["C", "2a", 0.2458, 0.5638, 0.2638], ["C", "2a", 0.2796, 0.5457, 0.5131], ["C", "2a", 0.2823, 0.7214, 0.1937], ["C", "2a", 0.333, 0.6707, 0.662], ["C", "2a", 0.3637, 0.1047, 0.674], ["C", "2a", 0.3989, 0.7693, 0.8229], ["C", "2a", 0.4113, 0.6438, 0.5774], ["C", "2a", 0.4136, 0.2892, 0.1065], ["C", "2a", 0.4276, 0.6545, 0.1184], ["C", "2a", 0.4907, 0.7758, 0.7292], ["H", "2a", 0.0373, 0.8934, 0.5172], ["H", "2a", 0.0504, 0.6168, 0.745], ["H", "2a", 0.1143, 0.7699, 0.1676], ["H", "2a", 0.1568, 0.0433, 0.9927], ["H", "2a", 0.1829, 0.9447, 0.3691], ["H", "2a", 0.1362, 0.4461, 0.2361], ["H", "2a", 0.1822, 0.3619, 0.9644], ["H", "2a", 0.1857, 0.6262, 0.976], ["H", "2a", 0.1498, 0.6332, 0.3159], ["H", "2a", 0.2392, 0.0314, 0.6297], ["H", "2a", 0.2606, 0.8755, 0.8301], ["H", "2a", 0.2713, 0.1609, 0.7303], ["H", "2a", 0.344, 0.5239, 0.4481], ["H", "2a", 0.33, 0.6216, 0.8338], ["H", "2a", 0.3649, 0.8527, 0.223], ["H", "2a", 0.3488, 0.1914, 0.2681], ["H", "2a", 0.4249, 0.7697, 0.0681], ["H", "2a", 0.429, 0.2336, 0.6396], ["H", "2a", 0.3949, 0.1351, 0.8589], ["H", "2a", 0.4222, 0.201, 0.4377], ["O", "2a", 0.0485, 0.9796, 0.9503], ["O", "2a", 0.3227, 0.1349, 0.0773], ["N", "2a", 0.3489, 0.4705, 0.0767], ["N", "2a", 0.4496, 0.4708, 0.3037]], "relaxed_in": "r²SCAN+rVV10", "starting_structure": "a measured one from the Crystallography Open Database"}, "values": {"mean_charges_e": {"C": 0.25, "H": 0.07, "O": -1.22, "N": -1.2}, "charges_of_unlike_sites_e": {"C1": -0.05, "C2": -0.04, "C3": -0.06, "C4": 0.89, "C5": 0.37, "C6": -0.06, "C7": 0.02, "C8": -0.04, "C9": 0.35, "C10": -0.03, "C11": -0.06, "C12": 1.47, "C13": 0.36, "C14": 0.42, "H1": 0.06, "H2": 0.04, "H3": 0.02, "H4": 0.63, "H5": 0.04, "H6": 0.01, "H7": 0.04, "H8": 0.06, "H9": 0.01, "H10": 0.03, "H11": 0.06, "H12": -0.02, "H13": 0.09, "H14": 0.04, "H15": 0.0, "H16": 0.02, "H17": 0.06, "H18": 0.03, "H19": 0.03, "H20": 0.06, "O1": -1.19, "O2": -1.26, "N1": -1.28, "N2": -1.13}, "mean_basin_volumes_Å3": {"C": 8.9, "H": 6.0, "O": 16.6, "N": 10.3}}, "ground_state": {"method": "r²SCAN+rVV10", "program": "our DFT code", "energy_above_hull_meV_per_atom": 153, "magnetic_order": "none"}, "notes_on_the_results": {"notes": ["The remaining notes are on the crystal's structure and ground state.", "Its volume ends 5% smaller than in the measured structure from which it began. The calculation leaves out thermal and zero-point expansion."]}, "run_times": {"this_property": ["Our DFT code, r²SCAN+rVV10 single point with Bader charges (76 atoms, 72 k-points): 50 s on 16 vCPUs (Intel Xeon)."]}}